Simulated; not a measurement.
{"formula": "CsMgPdF5", "space_group": "Imma", "property": "spin–orbit splittings at the band edges", "method": {"name": "r²SCAN with spin–orbit coupling", "program": "dft", "known_error": "In our tests on 11 semiconductors with no atom heavier than tellurium, r²SCAN's split-off energies were typically 5% under the measured ones (in Carrier and Wei, arXiv:cond-mat/0403409), while its gaps are usually too narrow, and its spin splittings have had only one test against measurement (Sakano et al., arXiv:1205.3005)."}, "notes": ["The bands, and so the gap, were made self-consistent with spin–orbit coupling, with no atom moved.", "The crystal has an inversion, which with time reversal keeps every level twofold, so no band's spins are split.", "Coordinates of k are in the reciprocal axes of the conventional cell.", "The remaining notes are on the crystal's structure and ground state.", "In our tests on compounds of Rh, Ir, Pd, Pt or Au with oxygen or a halogen, the gap in r²SCAN was typically 30 to 50% narrower than HSE06's, which may itself be too wide."], "values": {"r²SCAN_gap_without_the_coupling_eV": 1.26, "r²SCAN_gap_with_the_coupling_eV": 1.25, "valence_top_at": "Γ", "conduction_bottom_at": "zone-boundary point k = (0, 0, 1)", "valence_spin_splitting_meV": 0, "valence_spin_splitting_coefficient_α_eV_Å": 0, "conduction_spin_splitting_meV": 0, "conduction_spin_splitting_coefficient_α_eV_Å": 0}, "structure": {"cell": {"a": 6.528, "b": 7.493, "c": 10.544}, "sites": [["Cs", "4e", 0, 0.25, 0.621], ["Mg", "4a", 0, 0, 0], ["Pd", "4c", 0.25, 0.25, 0.25], ["F", "4e", 0, 0.25, 0.9353], ["F", "16j", 0.2241, 0.0627, 0.1201]], "relaxed_in": "r²SCAN", "starting_structure": "a calculated one, made by putting other elements into a structure from the Materials Project or the Crystallography Open Database and relaxing it with the learned potential PET-OMat"}, "ground_state": {"method": "r²SCAN", "program": "dft", "energy_above_hull_meV_per_atom": 7, "magnetic_order": "none"}, "notes_on_the_results": {"notes": ["Without the coupling, neither edge is a threefold level that lies clear of the other bands, so no split-off energy is given."]}, "run_times": {"this_property": ["r²SCAN+SOC single point with band energies (16 atoms, 45 k-points, with a search for the band edges over many further k-points): 35 s on 16 vCPUs (Intel Xeon)."]}}